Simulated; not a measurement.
{"formula": "La2O2(O2)", "space_group": "C2/m", "property": "Seebeck coefficient against doping and temperature", "of": {"carriers": "electrons"}, "method": {"name": "Boltzmann equation at a constant relaxation time, on r²SCAN's bands with spin–orbit coupling", "program": "The DFT code and BoltzTraP2 26.3.1", "known_error": "In our only tests with gaps over 1 eV in r²SCAN, on three oxides and TiCoSb, whose gaps reach 2.2 eV, it fell short of all 14 measured coefficients, typically by a third."}, "notes": ["BoltzTraP2 interpolated the bands from 570 k-points that symmetry leaves distinct, and misses further points near the edges by about 1 meV.", "Each mass is that of one parabolic band with as many electrons and the same conductivity or Seebeck coefficient.", "The values without an axis are for grains of all orientations side by side. In so low a symmetry the axes are the conductivity's principal ones, which are found anew at each doping and temperature.", "While one sign of carrier conducts, the coefficient depends on how the relaxation time changes with energy, and not on its length. The second set of values has scattering in proportion to the density of states, which in doped crystals missed measurements by more, nearly always falling short, and sometimes had the wrong sign.", "Doping only moves the Fermi level in the static crystal's bands, which is crude at 10²¹ per cm³. Phonon drag and polarons are left out, and whether the crystal can be so doped or so heated isn't calculated.", "The remaining notes are on the crystal's structure and ground state.", "The gap in r²SCAN is typically 20 to 30% too narrow, by our tests."], "caution": "The crystal's structure or ground state is in some doubt; see the notes after the results.", "values": {"net_doping_per_cm3": [1e+18, 1e+19, 1e+20, 1e+21], "seebeck_coefficient_microvolt_per_K": {"300 K": [-568, -372, -189, -67], "600 K": [-674, -476, -283, -116], "900 K": [-729, -531, -334, -152]}, "seebeck_coefficient_with_scattering_by_density_of_states_microvolt_per_K": {"300 K": [-501, -305, -127, -41], "600 K": [-603, -406, -216, -77], "900 K": [-668, -470, -276, -115]}, "seebeck_coefficient_by_axis_microvolt_per_K": {"best conducting": {"300 K": [-575, -379, -196, -73], "600 K": [-686, -488, -295, -127], "900 K": [-743, -545, -349, -165]}, "second": {"300 K": [-562, -366, -182, -57], "600 K": [-658, -460, -266, -91], "900 K": [-700, -502, -305, -113]}, "third": {"300 K": [-543, -346, -159, -27], "600 K": [-625, -427, -232, -63], "900 K": [-672, -474, -278, -98]}}, "conductivity_over_relaxation_time_1e18_per_ohm_m_s": {"300 K": [0.031, 0.31, 3.0, 26], "600 K": [0.028, 0.28, 2.8, 25], "900 K": [0.026, 0.26, 2.5, 23]}, "conductivity_over_relaxation_time_by_axis_1e18_per_ohm_m_s": {"best conducting": {"300 K": [0.057, 0.57, 5.7, 55], "600 K": [0.056, 0.56, 5.6, 54], "900 K": [0.055, 0.55, 5.4, 53]}, "second": {"300 K": [0.026, 0.26, 2.5, 19], "600 K": [0.022, 0.22, 2.1, 17], "900 K": [0.018, 0.18, 1.8, 14]}, "third": {"300 K": [0.0098, 0.097, 0.87, 4.0], "600 K": [0.0066, 0.066, 0.61, 3.5], "900 K": [0.0047, 0.047, 0.44, 3.0]}}, "fermi_level_above_the_conduction_band_bottom_eV": {"300 K": [-0.1, -0.04, 0.03, 0.17], "600 K": [-0.27, -0.15, -0.02, 0.15], "900 K": [-0.46, -0.28, -0.1, 0.13]}, "conductivity_mass_in_electron_masses": {"300 K": [0.91, 0.91, 0.93, 1.1], "600 K": [1.0, 1.0, 1.0, 1.1], "900 K": [1.1, 1.1, 1.1, 1.2]}, "seebeck_mass_in_electron_masses": {"300 K": [1.8, 1.8, 1.9, 2.3], "600 K": [2.0, 2.0, 2.1, 2.2], "900 K": [2.1, 2.1, 2.1, 2.1]}, "highest_power_factor_over_relaxation_time_1e10_W_per_m_K2_s": {"300 K": 13, "600 K": 35, "900 K": 54}, "doping_at_that_power_factor_per_cm3": {"300 K": 5e+20, "600 K": 7e+20, "900 K": 9e+20}, "seebeck_coefficient_at_that_power_factor_microvolt_per_K": {"300 K": -97, "600 K": -144, "900 K": -160}, "with_a_coefficient_of_at_least_100_microvolt_per_K": {"highest_power_factor_over_relaxation_time_1e10_W_per_m_K2_s": {"300 K": 13}, "doping_at_that_power_factor_per_cm3": {"300 K": 5e+20}, "seebeck_coefficient_at_that_power_factor_microvolt_per_K": {"300 K": -100}}, "gap_of_these_bands_eV": 3.22}, "structure": {"cell": {"a": 6.339, "b": 4.373, "c": 6.587, "beta": 93.94}, "sites": [["La", "4i", 0.1978, 0, 0.7335], ["O", "4g", 0, 0.3312, 0], ["O", "4i", 0.1787, 0, 0.3673]], "relaxed_in": "r²SCAN", "starting_structure": "a calculated one from the Alexandria database"}, "ground_state": {"method": "r²SCAN", "program": "dft", "energy_above_hull_meV_per_atom": 37, "magnetic_order": "none"}, "notes_on_the_results": {"notes": ["The bands have a gap of 3.22 eV, against a gap of 3.22 eV without spin–orbit coupling. r²SCAN puts empty f bands too low and filled ones too high, so these results would be unreliable if the narrow f bands of La lay near a band edge, which this calculation doesn't tell.", "Within 0.3 eV of their bottom, the conduction bands have minima at a point near k = (0.01, 0.53, 0) (2 valleys). Here k is in the reciprocal axes of the conventional cell. Valleys with a barrier of under 15 meV between them count as one.", "The highest power factor is sought among the dopings of 10¹⁷ to 10²¹ per cm³ that give the coefficient the carriers' own sign, and leave the Fermi level within 0.5 eV of the gap. At 300 K its coefficient is under 100 μV/K in size, so the carriers' own conduction of heat would leave a poor thermoelectric.", "The remaining notes are on the crystal's structure and ground state.", "The crystal lies 37 meV per atom above another structure of this formula, one built by analogy with a form of NdO₂, in space group C2/m too but with its atoms arranged differently."]}, "run_times": {"this_property": ["r²SCAN+SOC single point with band energies, 3 runs (6 atoms, 108 k-points): from 11 s (bands at 117 k-points) to 16 s (bands at 302 k-points) on 16 vCPUs (AMD EPYC), summing to 40 s.", "BoltzTraP2, band interpolation and Boltzmann transport (6 atoms, 7 bands, 570 irreducible k-points): 15 s on 4 vCPUs (AMD EPYC).", "BoltzTraP2, band interpolation and search for valleys (6 atoms, 7 bands, 570 irreducible k-points): 10 s on 4 vCPUs (AMD EPYC).", "Together these used 12 vCPU-minutes."]}}